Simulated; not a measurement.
{"formula": "C30H30Er2N2O16", "space_group": "P-1", "property": "effective masses", "method": {"name": "r²SCAN+rVV10 without spin–orbit coupling or phonons, as the bare bands' conductivity masses, averaged over each edge's carriers at 300 K", "program": "Our DFT code and BoltzTraP2 26.3.1"}, "notes": ["A carrier's mass is the harmonic mean over directions.", "The distance to the next band is the least at one k-point, among the states within 0.1 eV of the edge.", "A density-of-states mass gives the effective density of states at 300 K, and can lie under the conductivity mass where a band isn't parabolic.", "Real 4f levels, which are left out, can lie within the gap, and then take the place of a band edge.", "Values are capped at 50 mₑ. A heavier mass is only rough, and the interpolation's noise can make it far too light.", "Coordinates of k are in the reciprocal axes of the conventional cell.", "The remaining notes are on the crystal's structure and ground state.", "Er is calculated as trivalent, with its 4f electrons held in the core, so their moment and levels are left out. Its PAW file is pslibrary's, regenerated with an added f projector that was set by agreement with VASP.", "The gap in r²SCAN+rVV10 is usually too narrow, but the 4f levels that are left out, above all Pr's and Tb's, can really lie inside a wide gap, and make the real one narrower still."], "caution": "Some of these results are doubtful; see the notes after them.", "values": {"electron_mass_mₑ": 46, "electron_masses_by_direction_mₑ": {"at 24° from the normal to the ac plane": 24, "at 22° from [10−1]": "over 50", "at 22° from [101]": "over 50"}, "electron_density_of_states_mass_mₑ": 12, "effective_density_of_conduction_states_at_300_K_per_cm3": 1e+21, "conduction_bottom_at": "zone-boundary point k = (0.5, 0, 0.5)", "distance_to_the_next_conduction_band_eV": 0.07, "hole_mass_mₑ": 15, "hole_masses_by_direction_mₑ": {"at 3° from [01−1]": 5.8, "at 4° from [011]": 46, "at 4° from the normal to the bc plane": "over 50"}, "hole_density_of_states_mass_mₑ": 11, "effective_density_of_valence_states_at_300_K_per_cm3": 9.2e+20, "valence_top_at": "zone-boundary point k = (0, 0.5, 0)", "distance_to_the_next_valence_band_eV": 0.01}, "structure": {"cell": {"a": 8.532, "b": 10.162, "c": 10.574, "alpha": 63.04, "beta": 71.01, "gamma": 81.77}, "sites": [["N", "2i", 0.1357, 0.2319, 0.2823], ["H", "2i", 0.0118, 0.1282, 0.5117], ["H", "2i", 0.0486, 0.3213, 0.8934], ["H", "2i", 0.0634, 0.6959, 0.5868], ["H", "2i", 0.1049, 0.8507, 0.6088], ["H", "2i", 0.0692, 0.1433, 0.1628], ["H", "2i", 0.0803, 0.4127, 0.6088], ["H", "2i", 0.1405, 0.1524, 0.7334], ["H", "2i", 0.1941, 0.026, 0.2763], ["H", "2i", 0.2393, 0.6354, 0.9714], ["H", "2i", 0.2352, 0.4169, 0.6595], ["H", "2i", 0.2937, 0.9532, 0.8928], ["H", "2i", 0.2837, 0.1813, 0.1089], ["H", "2i", 0.3505, 0.3528, 0.1555], ["H", "2i", 0.4654, 0.7456, 0.7024], ["H", "2i", 0.5231, 0.9554, 0.7432], ["Er", "2i", 0.3672, 0.5632, 0.3423], ["C", "2i", 0.0144, 0.7985, 0.5929], ["C", "2i", 0.0249, 0.4001, 0.9395], ["C", "2i", 0.0796, 0.0853, 0.85], ["C", "2i", 0.0864, 0.8887, 0.0879], ["C", "2i", 0.134, 0.5776, 0.9834], ["C", "2i", 0.1588, 0.4767, 0.923], ["C", "2i", 0.1651, 0.9748, 0.938], ["C", "2i", 0.1794, 0.766, 0.1782], ["C", "2i", 0.1726, 0.1403, 0.2034], ["C", "2i", 0.2412, 0.3331, 0.2522], ["C", "2i", 0.3288, 0.448, 0.8438], ["C", "2i", 0.4393, 0.7595, 0.4483], ["C", "2i", 0.4824, 0.8569, 0.6142], ["C", "2i", 0.471, 0.8829, 0.4762], ["C", "2i", 0.5124, 0.9735, 0.6373], ["O", "2i", 0.108, 0.6851, 0.3143], ["O", "2i", 0.185, 0.4641, 0.5775], ["O", "2i", 0.2187, 0.4027, 0.328], ["O", "2i", 0.3281, 0.7428, 0.1182], ["O", "2i", 0.3497, 0.3645, 0.7787], ["O", "2i", 0.3703, 0.7886, 0.3503], ["O", "2i", 0.4513, 0.5074, 0.8394], ["O", "2i", 0.4809, 0.6284, 0.5226]], "relaxed_in": "r²SCAN+rVV10", "starting_structure": "a measured one from the Crystallography Open Database"}, "ground_state": {"method": "r²SCAN+rVV10", "program": "our DFT code", "energy_above_hull_meV_per_atom": 147, "magnetic_order_without_4f_moments": "none"}, "notes_on_the_results": {"notes": ["Electrons, whose edge lies at the zone-boundary point k = (0.5, 0, 0.5): 23.5 mₑ at 24° from the normal to the ac plane, 63 at 22° from [10−1] and 150 at 22° from [101], with a harmonic mean of 46.0. Their density-of-states mass, with all bands and valleys, is 12.0 mₑ. At the edge's own wavevector, the next band lies 0.17 eV higher. Among the states within 0.1 eV of the edge, that vertical distance falls to about 0.07 eV.", "Holes, whose edge lies at the zone-boundary point k = (0, 0.5, 0): 5.75 mₑ at 3° from [01−1], 45.5 at 4° from [011] and 170 at 4° from the normal to the bc plane, with a harmonic mean of 14.9. Their density-of-states mass, with all bands and valleys, is 11.0 mₑ. At the edge's own wavevector, the next band lies 0.18 eV lower. Among the states within 0.1 eV of the edge, that vertical distance falls to about 0.01 eV.", "HSE06 puts the valence top at zone-boundary point k = (0.5, 0, 0.5), so the holes' masses may differ from these.", "The remaining notes are on the crystal's structure and ground state.", "Its volume ends 6% smaller than in the measured structure from which it began."], "on_the_method": {"known_error": "We have no test on bands as narrow as its electrons' and holes', whose masses depend strongly on the functional, and whose real carriers often hop as small polarons."}}, "run_times": {"this_property": ["Our DFT code, r²SCAN+rVV10 single point with band energies, 5 runs (80 atoms, 18 k-points): from 21 s (bands at 28 k-points) to 1.8 min (bands at 320 k-points) on 16 vCPUs (AMD EPYC), summing to 4.7 min.", "BoltzTraP2, band interpolation and Boltzmann transport (80 atoms, 10 bands, 239 irreducible k-points): 5 s on 4 vCPUs (AMD EPYC).", "Together these used 76 vCPU-minutes."]}}